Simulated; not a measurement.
{"formula": "LiTlTe2", "space_group": "I-42d", "property": "effective masses", "method": {"name": "r²SCAN+rVV10 without spin–orbit coupling or phonons, as the bare bands' conductivity masses, averaged over each edge's carriers at 300 K", "program": "The DFT code and BoltzTraP2 26.3.1", "known_error": "Without spin–orbit coupling, masses in compounds of Tl, Pb, Bi, Po or At can be far off, and in our tests on two lead chalcogenides were about four times the measured ones or more."}, "notes": ["A carrier's mass is the harmonic mean over directions.", "The distance to the next band is the least at one k-point, among the states within 0.1 eV of the edge.", "Spin–orbit coupling on its heavy atoms can change the masses markedly.", "The remaining notes are on the crystal's structure and ground state.", "Without spin–orbit coupling, a narrow gap in r²SCAN+rVV10 of a compound of Sb, Te, Hg or Tl can be too wide as well as too narrow.", "With spin–orbit coupling a gap in r²SCAN+rVV10 is usually too narrow, so it needn't be nearer the real one than the gap without."], "structure": {"cell": {"a": 6.455, "c": 12.908}, "sites": [["Li", "4a", 0, 0, 0], ["Tl", "4b", 0, 0, 0.5], ["Te", "8d", 0.2325, 0.25, 0.125]], "relaxed_in": "r²SCAN+rVV10", "starting_structure": "a calculated one from the Alexandria database"}, "values": {"electron_mass_mₑ": 0.24, "electron_masses_by_direction_mₑ": {"in the ab plane": 0.21, "along c": 0.3}, "electron_density_of_states_mass_mₑ": 0.21, "effective_density_of_conduction_states_at_300_K_per_cm3": 2.5e+18, "conduction_bottom_at": "Γ", "distance_to_the_next_conduction_band_eV": 0.53, "hole_mass_mₑ": 0.69, "hole_masses_by_direction_mₑ": {"in the ab plane": 0.68, "along c": 0.7}, "hole_density_of_states_mass_mₑ": 1.2, "effective_density_of_valence_states_at_300_K_per_cm3": 3.2e+19, "valence_top_at": "Γ", "distance_to_the_next_valence_band_eV": 0.0}, "ground_state": {"method": "r²SCAN+rVV10", "program": "dft", "energy_above_hull_meV_per_atom": 67, "magnetic_order": "none"}, "run_times": {"this_property": ["r²SCAN+rVV10 single point with band energies (8 atoms, 32 k-points, bands at 27 k-points): 23 s on 4 vCPUs (Intel Xeon).", "r²SCAN+rVV10 single point with band energies, 5 runs (8 atoms, 32 k-points): from 13 s (bands at 149 k-points) to 26 s (bands at 320 k-points) on 16 vCPUs (Intel Xeon), summing to 93 s.", "BoltzTraP2, band interpolation and Boltzmann transport (8 atoms, 5 bands, 643 irreducible k-points): 19 s on 4 vCPUs (AMD EPYC).", "Together these used 28 vCPU-minutes."]}}